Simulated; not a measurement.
{"formula": "CoZnSb", "space_group": "F-43m", "property": "optical response and colour of a metal", "method": {"name": "r²SCAN", "program": "our DFT code", "known_error": "In our tests on 21 metals, its reflectance near 633 nm missed the measured one by 4 percentage points in the median, but by 19 to 28 in copper, TiN and AuAl₂, and in an earlier test by 38 in VN."}, "notes": ["The spectrum is that of independent particles, without local fields or spin–orbit coupling. The free electrons' damping isn't calculated, but taken as 0.1 eV. The transitions between bands are smeared by 0.1 eV, and their lifetimes, which would smooth peaks and dips, are left out.", "A reflectance is a flat surface's at normal incidence, and the colour is that of its mirror reflection in daylight. They and ε are means over polarisations. The film is free-standing and has that mean ε, and the sunlight is AM1.5G. The sphere is far smaller than the wavelength, and a value for a range is a mean over photon energy. The dip is the lowest clear local minimum from 390 to 750 nm, and its place is only rough.", "The lowest plasmon is taken as the first energy at which ε₁ rises through zero with an ε₂ under 2, or under 5 if that zero is sharp. The strongest peak of energy loss can lie far higher. Over 8 eV ε₁ often grazes zero, so the plasmon can be many eV wide, and another zero could have counted. Its energy hasn't been tested against measurement.", "The remaining notes are on the crystal's structure and ground state.", "r²SCAN puts the magnetic metals Cr, Fe and Co too low in energy beside many of their compounds, so one that has been made can seem unstable, most of all where that element is among its competing phases."], "structure": {"cell": {"a": 5.845}, "sites": [["Co", "4a", 0, 0, 0], ["Zn", "4c", 0.25, 0.25, 0.25], ["Sb", "4d", 0.75, 0.75, 0.75]], "relaxed_in": "r²SCAN", "starting_structure": "a calculated one from the Open Quantum Materials Database"}, "values": {"unscreened_plasma_energy_of_free_electrons_eV": 6.17, "lowest_plasmon_eV": 16.37, "interband_onset_eV": null, "reflectance_percent": {"450 nm": 46, "550 nm": 50, "633 nm": 52, "650 nm": 50}, "permittivity_at_633_nm": {"ε1": -0.74, "ε2": 18}, "dip_in_reflectance": {"wavelength_nm": 480, "reflectance_percent": 38}, "interband_ε2": {"0.5 eV": 37, "0.75 eV": 12, "1 eV": 11, "1.25 eV": 17, "1.5 eV": 14, "2 eV": 17, "3 eV": 17, "5 eV": 10}, "plasmonic_quality_−ε1/ε2_at_633_nm": 0.04, "colour_CIELAB": {"L*": 75, "a*": 6, "b*": 4, "C*": 8}, "sunlight_absorbed_by_an_opaque_piece_percent": 40, "daylight_through_a_10_nm_film_percent": 33, "absorption_of_a_small_sphere_in_water_um2_per_um3": {"400 to 700 nm": 17, "700 to 1350 nm": 7.9}, "mean_interband_ε2_from_800_to_2500_nm": 15}, "ground_state": {"method": "r²SCAN", "program": "our DFT code", "energy_above_hull_meV_per_atom": 113, "magnetic_order": "none"}, "repeats": [{"of": "a metal's optical spectrum", "report": ["Where the record gives no value, any figure that this repeat has for it isn't a value either.", "Optical spectrum by independent particles, in VASP with r²SCAN, on the structure that r²SCAN relaxed in our DFT code, without local fields or spin–orbit coupling. It takes from our DFT code what the highest bands add to ε₁. The free electrons' damping isn't calculated, but taken as 0.1 eV. VASP smears the transitions by 0.12 eV, against 0.1 in our DFT code, so more of the lowest ones' absorption can show at 0.5 eV.", "The free electrons' plasma energy is 6.15 eV. The mean ε₁ first rises through zero at 1.86 eV, but with an ε₂ of 15 that is too damped to count as a plasmon. The lowest zero that is sharp, or has little loss, is the plasmon at 16.37 eV.", "The transitions between bands give a mean ε₂ of 36 at 0.5 eV, 11 at 1 eV, 16 at 2 eV, 16 at 3 eV and 11 at 5 eV. Up to 8 eV, it has peaks of 16 at 1.3 eV, 17 at 2.9 eV, 15 at 5.7 eV and 6.2 at 6.9 eV. It is already over 1 at 0.3 eV, the lowest energy that is looked at, so no onset is given. A clear window, in which it stays under 1 just above the plasmon, is looked for only where the plasmon lies under 5 eV.", "At 633 nm (1.96 eV) the mean ε is −0.80 + 17i, so that −ε₁/ε₂ is 0.05, and a flat surface reflects 52%, as a mean over polarisations.", "It reflects 46% at 450 nm, 49% at 550 nm and 50% at 650 nm, with a dip to 39% at 484 nm. In daylight that is a lightness L* of 75, with a* = 6 (red is positive and green negative) and b* = 4 (yellow is positive and blue negative), for a chroma of 7.", "An opaque piece absorbs 40% of sunlight (AM1.5G), and a free film 10 nm thick would pass 33% of daylight.", "A sphere of it in water, far smaller than the wavelength, has a cross-section for absorption, in μm² for each μm³, of 17 from 400 to 700 nm and 7.9 from 700 to 1350 nm, as means over photon energy. Between 0.5 and 5 eV its most prominent peak is at 3.75 eV, where it is 60 and ε is −1.2 + 5.8i. The sphere's plasmon needs ε₁ near −3.5 and a small ε₂.", "From 800 to 2500 nm the transitions between bands give a mean ε₂ of 16. Within that range their ε₂ is 36 at 0.5 eV, 12 at 0.75 eV, 11 at 1 eV, 16 at 1.25 eV and 14 at 1.5 eV.", "These values are from the mean of the spectra on several k-meshes, whose plasma energies are 6.1, 6.1 and 6.2 eV."]}], "notes_on_the_results": {"notes": ["The mean ε₁ first rises through zero at 1.82 eV, but with an ε₂ of 14 that is too damped to count as a plasmon. The lowest zero that is sharp, or has little loss, is the plasmon at 16.37 eV.", "Up to 8 eV, the mean ε₂ of the transitions between bands has 5 peaks, of which the lowest in energy and the most prominent are 16 at 1.3 eV, 18 at 2.9 eV, 15 at 4.7 eV and 14 at 5.7 eV. It is already over 1 at 0.3 eV, the lowest energy that is looked at, so no onset is given. A clear window, in which it stays under 1 just above the plasmon, is looked for only where the plasmon lies under 5 eV.", "Between 0.5 and 5 eV, a small sphere of it in water absorbs with its most prominent peak at 3.76 eV, where its cross-section for each volume is 62 μm² per μm³ and ε is −1.3 + 5.6i. The sphere's plasmon needs ε₁ near −3.5 and a small ε₂."]}, "run_times": {"this_property": ["Our DFT code, r²SCAN single point with independent-particle optics (3 atoms, 11×11×11 k-mesh, 44 bands, k·p interpolation between the k-points): 21 s on 4 vCPUs (AMD EPYC)."]}}